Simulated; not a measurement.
{"material": "amorphous Si₀.₈Ta₀.₂O₂.₁ on InAs", "family": "amorphous insulators on silicon, germanium and other cubic channels", "design": {"channel": "InAs", "host": "Si", "guest": "Ta", "share": 0.2, "nitrogen": 0}, "what": "one periodic stack of amorphous Si₀.₈Ta₀.₂O₂.₁ and InAs(001), with two interfaces", "formula": "In48Ta10As40O117Si40", "method": "A stack is periodic, with two abrupt interfaces on InAs(001), and has no native oxide, interlayer, hydrogen or fixed charge. Both of the channel's faces end in In. The insulator has just enough extra anions to take the electrons of the faces' cut bonds. The insulator was melted and quenched between the faces by the learned potential PET-MAD, with every mass set to 25 u, under restraints that keep the channel whole, its back bonds free of anions, the anions apart and the film unpolarised. Then r²SCAN relaxed it for up to about eight steps at one k-point, with the channel's inner planes held, and lined up the two sides by the potentials at their atoms. The insulator's edges are medians over 6 cells of the glass alone, which PET-MAD quenched and r²SCAN relaxed. They are from PBE0 with 1/ε∞ of exact exchange, in one snapshot of PET-MAD's zero-point and 300 K vibrations. The channel's edges are HSE06's at r²SCAN's lattice, with the valence edge raised as spin–orbit coupling raises r²SCAN's. The code is our DFT code, but for the channel's lattice and spin–orbit shift and the glass's ε∞, which are VASP's.", "check_against_measurements": {"summary": "This method failed its check, against internal photoemission from one group on 12 channels and photoemission from seven groups on silicon. Between channels, a change in the insulator's conduction edge over the channel's valence edge was 0.68 eV off (root mean square), where 0.5 was allowed and predicting no change gives 0.70. A change of insulator was 0.69 eV off for electrons, against 0.64, and 0.87 for holes, against 0.92. Without silica, both were about twice as far off as predicting no change. Against internal photoemission, the conduction edges of insulators other than silica lay 0.5 eV too low on silicon, on average, and 0.5 eV too high on germanium. Barriers for holes were 0.7 eV too high on average, and Al₂O₃'s and HfO₂'s on silicon 0.9 to 2.3 eV too high. Nine of the alloy channels weren't compared, SiGe among them. The channel's gap, which the barrier for electrons subtracts, is unchecked, as are the density, the permittivity and the bonds.", "properties": {}}, "caveats": ["The potential feels no long-range field, and it sets where the ions near the interface end up, and so the interface's dipole. Melting eight pairs again in r²SCAN moved their mean barriers by up to 0.7 eV, and the standard errors leave that out.", "A stack has a gap if r²SCAN gives it over 0.3 eV at its one k-point. The others are averaged in, and the mean is unsound if they are the majority.", "By our own rule, a cell is partly crystallised if its cations' strongest Bragg peak is over half a perfect crystal's. Glassy ones have 0.15 to 0.4 of it, and some lie between.", "The hybrid's gaps of these glasses can miss those of real films by about 2 eV either way. Silica's is 9.9 eV against a measured 8.9 (Afanas'ev and Stesmans, 2000)."], "this_stack": {"electron_barrier_ev": 3.522, "hole_barrier_ev": 4.489, "r2scan_gap_at_one_k_point_ev": 1.185}, "mean_of_all_stacks": {"electron_barrier_ev": 4.225, "hole_barrier_ev": 3.783, "percent_with_a_gap": 100.0}, "partly_crystallised": false, "strongest_bragg_peak_of_the_cations": 0.191, "mean_atom_of_the_channel_faces": {"bonds_to_insulator_anions": 2.312, "bonds_to_insulator_cations": 0.0, "bonds_along_the_face": 0.0, "share_with_under_four_bonds": 0.0}, "largest_force_left_ev_angstrom": 0.155, "quench_ps": 13.8, "structure_from_learned_potential": {"lattice_angstrom": [[12.219, 0.0, 0.0], [0.0, 12.219, 0.0], [0.0, 0.0, 33.781]], "sites_fractional": [["In", 0.9477, 0.9958, 0.4499], ["In", 0.2839, 0.2685, 0.4427], ["In", 0.0124, 0.4986, 0.4407], ["In", 0.2789, 0.7951, 0.4577], ["In", 0.5259, 0.0216, 0.4386], ["In", 0.7558, 0.2455, 0.4619], ["In", 0.5132, 0.5082, 0.4596], ["In", 0.7508, 0.7266, 0.4567], ["As", 0.1336, 0.3659, 0.3999], ["As", 0.3871, 0.1322, 0.3984], ["As", 0.1221, 0.8902, 0.4119], ["As", 0.3857, 0.644, 0.4119], ["As", 0.6274, 0.3762, 0.411], ["As", 0.8606, 0.1396, 0.403], ["As", 0.6453, 0.8707, 0.4051], ["As", 0.8841, 0.6358, 0.4039], ["In", 0.0, 0.2488, 0.3588], ["In", 0.2471, 0.0005, 0.3614], ["In", 0.0106, 0.7614, 0.3615], ["In", 0.2606, 0.5117, 0.3637], ["In", 0.5135, 0.2656, 0.3591], ["In", 0.7515, 0.0014, 0.3586], ["In", 0.5058, 0.7561, 0.3618], ["In", 0.751, 0.5023, 0.3639], ["As", 0.125, 0.125, 0.3165], ["As", 0.375, 0.375, 0.3165], ["As", 0.125, 0.625, 0.3165], ["As", 0.375, 0.875, 0.3165], ["As", 0.625, 0.125, 0.3165], ["As", 0.875, 0.375, 0.3165], ["As", 0.625, 0.625, 0.3165], ["As", 0.875, 0.875, 0.3165], ["In", 0.0, 0.0, 0.2713], ["In", 0.25, 0.25, 0.2713], ["In", 0.0, 0.5, 0.2713], ["In", 0.25, 0.75, 0.2713], ["In", 0.5, 0.0, 0.2713], ["In", 0.75, 0.25, 0.2713], ["In", 0.5, 0.5, 0.2713], ["In", 0.75, 0.75, 0.2713], ["As", 0.125, 0.375, 0.2261], ["As", 0.375, 0.125, 0.2261], ["As", 0.125, 0.875, 0.2261], ["As", 0.375, 0.625, 0.2261], ["As", 0.625, 0.375, 0.2261], ["As", 0.875, 0.125, 0.2261], ["As", 0.625, 0.875, 0.2261], ["As", 0.875, 0.625, 0.2261], ["In", 0.0, 0.25, 0.1809], ["In", 0.25, 0.0, 0.1809], ["In", 0.0, 0.75, 0.1809], ["In", 0.25, 0.5, 0.1809], ["In", 0.5, 0.25, 0.1809], ["In", 0.75, 0.0, 0.1809], ["In", 0.5, 0.75, 0.1809], ["In", 0.75, 0.5, 0.1809], ["As", 0.125, 0.125, 0.1356], ["As", 0.375, 0.375, 0.1356], ["As", 0.125, 0.625, 0.1356], ["As", 0.375, 0.875, 0.1356], ["As", 0.625, 0.125, 0.1356], ["As", 0.875, 0.375, 0.1356], ["As", 0.625, 0.625, 0.1356], ["As", 0.875, 0.875, 0.1356], ["In", 0.9993, 0.0049, 0.0882], ["In", 0.2343, 0.2602, 0.0918], ["In", 0.9927, 0.5042, 0.0904], ["In", 0.2581, 0.7401, 0.0938], ["In", 0.4987, 0.0085, 0.088], ["In", 0.7524, 0.2472, 0.0909], ["In", 0.4965, 0.5062, 0.0904], ["In", 0.7349, 0.7653, 0.0914], ["As", 0.0946, 0.3647, 0.0428], ["As", 0.3681, 0.1478, 0.0493], ["As", 0.1435, 0.8738, 0.0538], ["As", 0.3656, 0.6248, 0.0412], ["As", 0.6291, 0.3804, 0.0489], ["As", 0.8658, 0.1245, 0.0424], ["As", 0.6193, 0.881, 0.0386], ["As", 0.8648, 0.6404, 0.0504], ["In", 0.9367, 0.2776, 0.99], ["In", 0.2641, 0.0029, 0.0074], ["In", 0.0114, 0.7548, 0.0127], ["In", 0.217, 0.4981, 0.0034], ["In", 0.4534, 0.3136, 0.0081], ["In", 0.7658, 0.9801, 0.9901], ["In", 0.4555, 0.7899, 0.9968], ["In", 0.7459, 0.514, 0.0053], ["O", 0.519, 0.7444, 0.7471], ["O", 0.7458, 0.4381, 0.8281], ["O", 0.7744, 0.6492, 0.6826], ["O", 0.3883, 0.1145, 0.7744], ["O", 0.8692, 0.1077, 0.4929], ["O", 0.4613, 0.933, 0.8112], ["O", 0.1213, 0.1513, 0.6873], ["O", 0.4242, 0.914, 0.4729], ["O", 0.8383, 0.9613, 0.7622], ["O", 0.7205, 0.1312, 0.5485], ["O", 0.102, 0.093, 0.6134], ["Si", 0.0276, 0.9727, 0.9643], ["Si", 0.5347, 0.2077, 0.9276], ["O", 0.1363, 0.3767, 0.6758], ["O", 0.2772, 0.1892, 0.4958], ["Si", 0.7745, 0.1886, 0.9252], ["Si", 0.644, 0.3928, 0.6964], ["Si", 0.1661, 0.0654, 0.6534], ["Si", 0.3709, 0.9853, 0.7816], ["Si", 0.118, 0.8864, 0.5406], ["O", 0.9973, 0.3144, 0.7254], ["O", 0.6053, 0.7192, 0.8269], ["Si", 0.7867, 0.6231, 0.5615], ["O", 0.1466, 0.9143, 0.865], ["O", 0.155, 0.5595, 0.467], ["Ta", 0.5038, 0.8489, 0.5155], ["O", 0.2607, 0.6871, 0.5856], ["Si", 0.8602, 0.9911, 0.9073], ["O", 0.8467, 0.529, 0.5352], ["Si", 0.9696, 0.5519, 0.9535], ["Si", 0.2289, 0.7901, 0.6129], ["O", 0.0315, 0.8017, 0.7123], ["O", 0.8962, 0.5982, 0.8492], ["Ta", 0.4981, 0.0022, 0.8624], ["O", 0.2303, 0.3133, 0.8971], ["O", 0.3893, 0.7324, 0.5068], ["Ta", 0.4621, 0.2369, 0.8003], ["O", 0.3254, 0.7331, 0.7084], ["Si", 0.2536, 0.6382, 0.7298], ["O", 0.4936, 0.4696, 0.9807], ["O", 0.9544, 0.7834, 0.7829], ["Ta", 0.6297, 0.6696, 0.7767], ["O", 0.9406, 0.4415, 0.8005], ["O", 0.7849, 0.8334, 0.8304], ["O", 0.0996, 0.5414, 0.8379], ["O", 0.1745, 0.8804, 0.5841], ["O", 0.7024, 0.4511, 0.6567], ["O", 0.8713, 0.2732, 0.9341], ["O", 0.4768, 0.7932, 0.5708], ["O", 0.3419, 0.428, 0.4648], ["Ta", 0.499, 0.8577, 0.6252], ["O", 0.7993, 0.7348, 0.5337], ["O", 0.9368, 0.8298, 0.6439], ["O", 0.9362, 0.9181, 0.8773], ["O", 0.2511, 0.9754, 0.8028], ["O", 0.3611, 0.9074, 0.9753], ["O", 0.5481, 0.5411, 0.7737], ["O", 0.1951, 0.848, 0.5062], ["Si", 0.7406, 0.9348, 0.7297], ["O", 0.7672, 0.8813, 0.6877], ["O", 0.9222, 0.489, 0.681], ["O", 0.0694, 0.6069, 0.9797], ["O", 0.5007, 0.8357, 0.6804], ["O", 0.3357, 0.307, 0.5589], ["O", 0.0837, 0.0161, 0.5373], ["Si", 0.0734, 0.4367, 0.8092], ["O", 0.4878, 0.1253, 0.6887], ["O", 0.5356, 0.1235, 0.8338], ["O", 0.1208, 0.0508, 0.981], ["O", 0.5213, 0.4383, 0.7072], ["O", 0.6552, 0.8132, 0.6234], ["O", 0.7306, 0.1294, 0.9637], ["Si", 0.4568, 0.2751, 0.5751], ["O", 0.4999, 0.5395, 0.5217], ["Ta", 0.6533, 0.3996, 0.8703], ["Si", 0.0639, 0.1161, 0.5685], ["O", 0.7634, 0.4866, 0.9022], ["O", 0.724, 0.8104, 0.7574], ["Ta", 0.3742, 0.6414, 0.5527], ["Si", 0.7556, 0.6077, 0.921], ["O", 0.0208, 0.5256, 0.9099], ["O", 0.4612, 0.6971, 0.9448], ["O", 0.1761, 0.1292, 0.8552], ["O", 0.0029, 0.8167, 0.5404], ["O", 0.2997, 0.3564, 0.9718], ["O", 0.1754, 0.373, 0.5082], ["Si", 0.8415, 0.0827, 0.5392], ["O", 0.6586, 0.2645, 0.9082], ["O", 0.8707, 0.8564, 0.478], ["O", 0.4904, 0.0092, 0.623], ["O", 0.6669, 0.5704, 0.5693], ["O", 0.8269, 0.6685, 0.6042], ["Si", 0.842, 0.522, 0.8147], ["O", 0.9837, 0.6063, 0.7411], ["O", 0.5717, 0.2091, 0.7591], ["O", 0.6078, 0.8915, 0.8723], ["Si", 0.6828, 0.7913, 0.8582], ["O", 0.5393, 0.3798, 0.5768], ["O", 0.5588, 0.5108, 0.8863], ["Si", 0.4279, 0.1122, 0.6464], ["Si", 0.2144, 0.2572, 0.8533], ["O", 0.4182, 0.3642, 0.7699], ["O", 0.1393, 0.7528, 0.6451], ["O", 0.663, 0.5918, 0.9561], ["Si", 0.2281, 0.0071, 0.8492], ["O", 0.3483, 0.5527, 0.7443], ["Si", 0.0845, 0.2721, 0.6953], ["Si", 0.7876, 0.4685, 0.4964], ["O", 0.3434, 0.836, 0.63], ["O", 0.7192, 0.7059, 0.8916], ["O", 0.2824, 0.5425, 0.5288], ["O", 0.2979, 0.0804, 0.6504], ["O", 0.7811, 0.9149, 0.9331], ["Si", 0.0501, 0.8555, 0.889], ["O", 0.0719, 0.8696, 0.9365], ["O", 0.1351, 0.2197, 0.5559], ["O", 0.7996, 0.1008, 0.8891], ["Si", 0.5934, 0.1573, 0.7167], ["O", 0.6164, 0.781, 0.4925], ["Si", 0.3286, 0.3621, 0.9241], ["Si", 0.8791, 0.8401, 0.5263], ["O", 0.1207, 0.9497, 0.6682], ["Si", 0.5527, 0.507, 0.5651], ["Si", 0.7937, 0.5146, 0.6855], ["O", 0.6523, 0.2598, 0.6928], ["Si", 0.0375, 0.7237, 0.7509], ["O", 0.5577, 0.332, 0.8354], ["O", 0.9507, 0.0499, 0.9369], ["O", 0.5115, 0.1891, 0.5448], ["O", 0.7081, 0.5629, 0.4755], ["O", 0.1703, 0.5739, 0.7001], ["O", 0.6187, 0.127, 0.4788], ["O", 0.9328, 0.1386, 0.5678], ["Ta", 0.791, 0.7683, 0.6475], ["O", 0.3446, 0.0018, 0.8729], ["O", 0.7352, 0.458, 0.725], ["Ta", 0.4912, 0.5536, 0.9363], ["O", 0.3812, 0.9186, 0.7399], ["O", 0.1194, 0.3263, 0.8298], ["O", 0.1679, 0.701, 0.761], ["O", 0.0487, 0.7261, 0.8782], ["O", 0.6627, 0.0402, 0.7227], ["Ta", 0.0522, 0.4806, 0.7157], ["Si", 0.0542, 0.8345, 0.6672], ["O", 0.7143, 0.3602, 0.5052], ["Si", 0.8367, 0.8438, 0.7869], ["O", 0.8357, 0.9507, 0.5475], ["O", 0.4632, 0.5743, 0.5921], ["O", 0.9438, 0.9097, 0.9953], ["O", 0.9065, 0.4556, 0.9786], ["O", 0.8845, 0.4188, 0.4683], ["Si", 0.6037, 0.1107, 0.5269], ["Si", 0.4547, 0.4732, 0.748], ["O", 0.3319, 0.2602, 0.8318], ["O", 0.5641, 0.9844, 0.5334], ["O", 0.8706, 0.6406, 0.9436], ["O", 0.4423, 0.2961, 0.9125], ["Si", 0.2372, 0.4795, 0.49], ["O", 0.4441, 0.2186, 0.6186], ["O", 0.5335, 0.207, 0.9739], ["Si", 0.429, 0.8086, 0.7202], ["O", 0.7743, 0.6082, 0.7858], ["Si", 0.2343, 0.2686, 0.5302], ["Si", 0.018, 0.6001, 0.8695], ["O", 0.1253, 0.4504, 0.7652], ["O", 0.3536, 0.4928, 0.9173], ["O", 0.526, 0.0873, 0.9097]]}, "structure_after_r2scan": {"lattice_angstrom": [[12.219, 0.0, 0.0], [0.0, 12.219, 0.0], [0.0, 0.0, 33.781]], "sites_fractional": [["In", 0.9509, 0.9749, 0.4534], ["In", 0.2857, 0.2596, 0.441], ["In", 0.0198, 0.495, 0.4413], ["In", 0.2481, 0.7293, 0.46], ["In", 0.5263, 0.008, 0.4396], ["In", 0.7574, 0.2183, 0.4646], ["In", 0.5166, 0.4931, 0.46], ["In", 0.754, 0.7068, 0.4584], ["As", 0.1382, 0.3645, 0.3995], ["As", 0.3906, 0.1222, 0.3983], ["As", 0.1223, 0.8726, 0.4147], ["As", 0.3916, 0.6302, 0.4116], ["As", 0.6327, 0.3622, 0.413], ["As", 0.8694, 0.1255, 0.4061], ["As", 0.6516, 0.8627, 0.4061], ["As", 0.8856, 0.6263, 0.404], ["In", 0.9977, 0.2466, 0.3601], ["In", 0.2424, 0.9933, 0.3631], ["In", 0.0072, 0.7594, 0.3617], ["In", 0.2631, 0.5102, 0.3624], ["In", 0.5122, 0.2625, 0.3598], ["In", 0.7502, 0.9997, 0.3595], ["In", 0.5061, 0.7566, 0.3626], ["In", 0.747, 0.4953, 0.3643], ["As", 0.125, 0.125, 0.3165], ["As", 0.375, 0.375, 0.3165], ["As", 0.125, 0.625, 0.3165], ["As", 0.375, 0.875, 0.3165], ["As", 0.625, 0.125, 0.3165], ["As", 0.875, 0.375, 0.3165], ["As", 0.625, 0.625, 0.3165], ["As", 0.875, 0.875, 0.3165], ["In", 0.0, 0.0, 0.2713], ["In", 0.25, 0.25, 0.2713], ["In", 0.0, 0.5, 0.2713], ["In", 0.25, 0.75, 0.2713], ["In", 0.5, 0.0, 0.2713], ["In", 0.75, 0.25, 0.2713], ["In", 0.5, 0.5, 0.2713], ["In", 0.75, 0.75, 0.2713], ["As", 0.125, 0.375, 0.2261], ["As", 0.375, 0.125, 0.2261], ["As", 0.125, 0.875, 0.2261], ["As", 0.375, 0.625, 0.2261], ["As", 0.625, 0.375, 0.2261], ["As", 0.875, 0.125, 0.2261], ["As", 0.625, 0.875, 0.2261], ["As", 0.875, 0.625, 0.2261], ["In", 0.0, 0.25, 0.1809], ["In", 0.25, 0.0, 0.1809], ["In", 0.0, 0.75, 0.1809], ["In", 0.25, 0.5, 0.1809], ["In", 0.5, 0.25, 0.1809], ["In", 0.75, 0.0, 0.1809], ["In", 0.5, 0.75, 0.1809], ["In", 0.75, 0.5, 0.1809], ["As", 0.125, 0.125, 0.1356], ["As", 0.375, 0.375, 0.1356], ["As", 0.125, 0.625, 0.1356], ["As", 0.375, 0.875, 0.1356], ["As", 0.625, 0.125, 0.1356], ["As", 0.875, 0.375, 0.1356], ["As", 0.625, 0.625, 0.1356], ["As", 0.875, 0.875, 0.1356], ["In", 0.0009, 0.0026, 0.0885], ["In", 0.2389, 0.2552, 0.0911], ["In", 0.9983, 0.498, 0.0899], ["In", 0.262, 0.7359, 0.0933], ["In", 0.5027, 0.0037, 0.0875], ["In", 0.7563, 0.2428, 0.0903], ["In", 0.5016, 0.501, 0.09], ["In", 0.7385, 0.7608, 0.0906], ["As", 0.095, 0.3534, 0.0419], ["As", 0.3688, 0.1377, 0.0481], ["As", 0.1413, 0.8669, 0.0538], ["As", 0.3665, 0.6138, 0.0411], ["As", 0.6289, 0.3717, 0.0479], ["As", 0.8666, 0.1152, 0.0413], ["As", 0.6204, 0.8726, 0.0377], ["As", 0.867, 0.6317, 0.0497], ["In", 0.9373, 0.2634, 0.9878], ["In", 0.2649, 0.99, 0.007], ["In", 0.0144, 0.7429, 0.0115], ["In", 0.2206, 0.484, 0.0025], ["In", 0.4551, 0.2999, 0.0067], ["In", 0.7691, 0.9644, 0.9887], ["In", 0.4558, 0.7746, 0.9972], ["In", 0.7497, 0.5024, 0.0051], ["O", 0.524, 0.727, 0.7462], ["O", 0.7485, 0.4207, 0.827], ["O", 0.7748, 0.6303, 0.6835], ["O", 0.3946, 0.0947, 0.7727], ["O", 0.868, 0.0788, 0.4971], ["O", 0.4649, 0.9149, 0.8108], ["O", 0.1262, 0.1354, 0.6841], ["O", 0.4292, 0.9025, 0.4743], ["O", 0.8459, 0.9406, 0.7622], ["O", 0.7186, 0.106, 0.5527], ["O", 0.1218, 0.0763, 0.6097], ["Si", 0.0305, 0.9573, 0.9624], ["Si", 0.5387, 0.1911, 0.9268], ["O", 0.1409, 0.3607, 0.673], ["O", 0.2684, 0.1743, 0.4924], ["Si", 0.7781, 0.1715, 0.9229], ["Si", 0.6502, 0.3718, 0.6953], ["Si", 0.1728, 0.0462, 0.6518], ["Si", 0.3755, 0.9662, 0.7806], ["Si", 0.1137, 0.8573, 0.5421], ["O", 0.0038, 0.2968, 0.7227], ["O", 0.6093, 0.6986, 0.8254], ["Si", 0.7905, 0.5955, 0.5629], ["O", 0.1508, 0.8956, 0.8641], ["O", 0.1685, 0.5588, 0.4709], ["Ta", 0.502, 0.8266, 0.5132], ["O", 0.2702, 0.6622, 0.5897], ["Si", 0.8634, 0.9733, 0.9055], ["O", 0.8583, 0.5066, 0.5374], ["Si", 0.9717, 0.5374, 0.9525], ["Si", 0.2349, 0.7689, 0.6141], ["O", 0.0366, 0.7877, 0.7128], ["O", 0.8995, 0.5782, 0.8484], ["Ta", 0.5015, 0.9839, 0.8619], ["O", 0.2351, 0.2965, 0.8949], ["O", 0.3868, 0.7102, 0.5079], ["Ta", 0.4676, 0.2173, 0.7992], ["O", 0.3317, 0.7126, 0.7071], ["Si", 0.2596, 0.6181, 0.7285], ["O", 0.4902, 0.4579, 0.9798], ["O", 0.9605, 0.7619, 0.7832], ["Ta", 0.6353, 0.651, 0.775], ["O", 0.9441, 0.4229, 0.7991], ["O", 0.789, 0.8137, 0.8297], ["O", 0.1028, 0.5223, 0.8368], ["O", 0.1755, 0.8539, 0.5847], ["O", 0.7071, 0.4313, 0.6558], ["O", 0.8743, 0.2571, 0.9313], ["O", 0.4778, 0.7697, 0.5713], ["O", 0.3467, 0.4153, 0.4669], ["Ta", 0.5037, 0.8403, 0.6238], ["O", 0.7947, 0.7099, 0.5364], ["O", 0.9418, 0.8059, 0.6437], ["O", 0.9399, 0.8996, 0.8756], ["O", 0.2554, 0.958, 0.8019], ["O", 0.3643, 0.8943, 0.9756], ["O", 0.5535, 0.5226, 0.7719], ["O", 0.1857, 0.8124, 0.5073], ["Si", 0.7486, 0.9154, 0.7293], ["O", 0.7755, 0.8612, 0.6877], ["O", 0.9258, 0.4725, 0.6796], ["O", 0.0697, 0.5942, 0.9788], ["O", 0.5052, 0.8177, 0.6792], ["O", 0.3273, 0.2762, 0.5586], ["O", 0.0824, 0.9877, 0.5374], ["Si", 0.0769, 0.4182, 0.8078], ["O", 0.4953, 0.1058, 0.6885], ["O", 0.5397, 0.1045, 0.8331], ["O", 0.1242, 0.0357, 0.9784], ["O", 0.5273, 0.4163, 0.7061], ["O", 0.6603, 0.7942, 0.6234], ["O", 0.7357, 0.1132, 0.9617], ["Si", 0.4498, 0.2487, 0.5746], ["O", 0.5063, 0.5227, 0.5226], ["Ta", 0.6559, 0.3823, 0.8691], ["Si", 0.0643, 0.0916, 0.5671], ["O", 0.766, 0.4667, 0.9015], ["O", 0.7298, 0.7914, 0.757], ["Ta", 0.3829, 0.6219, 0.5552], ["Si", 0.7574, 0.5885, 0.9197], ["O", 0.0241, 0.5091, 0.9092], ["O", 0.4617, 0.6817, 0.9446], ["O", 0.1792, 0.1108, 0.8543], ["O", 0.9977, 0.7901, 0.5449], ["O", 0.3008, 0.3403, 0.9699], ["O", 0.1747, 0.3618, 0.508], ["Si", 0.8387, 0.0547, 0.5432], ["O", 0.6617, 0.2461, 0.9066], ["O", 0.8711, 0.8342, 0.4815], ["O", 0.4968, 0.9923, 0.6224], ["O", 0.675, 0.534, 0.5708], ["O", 0.8292, 0.6413, 0.6059], ["Si", 0.8454, 0.5032, 0.8136], ["O", 0.9891, 0.5891, 0.7394], ["O", 0.5789, 0.1897, 0.7583], ["O", 0.6109, 0.8717, 0.8711], ["Si", 0.6855, 0.7717, 0.8568], ["O", 0.5326, 0.3531, 0.5742], ["O", 0.5614, 0.4924, 0.8849], ["Si", 0.4327, 0.0918, 0.6467], ["Si", 0.2184, 0.2385, 0.8515], ["O", 0.4244, 0.3452, 0.769], ["O", 0.1474, 0.7349, 0.6476], ["O", 0.6645, 0.5743, 0.9548], ["Si", 0.2317, 0.989, 0.8481], ["O", 0.3536, 0.5317, 0.7427], ["Si", 0.0893, 0.2556, 0.6918], ["Si", 0.8023, 0.4481, 0.4974], ["O", 0.3476, 0.8226, 0.63], ["O", 0.7209, 0.6865, 0.8903], ["O", 0.2893, 0.5197, 0.5332], ["O", 0.3051, 0.0551, 0.6528], ["O", 0.7845, 0.8977, 0.9315], ["Si", 0.0533, 0.837, 0.8877], ["O", 0.0731, 0.8517, 0.9354], ["O", 0.1207, 0.1995, 0.55], ["O", 0.8023, 0.0823, 0.887], ["Si", 0.6013, 0.1374, 0.7161], ["O", 0.6127, 0.7559, 0.4896], ["Si", 0.332, 0.3462, 0.9224], ["Si", 0.8751, 0.8151, 0.5295], ["O", 0.1175, 0.9349, 0.6664], ["Si", 0.5564, 0.4808, 0.5653], ["Si", 0.7972, 0.4961, 0.6845], ["O", 0.6612, 0.2392, 0.6921], ["Si", 0.0437, 0.7055, 0.7501], ["O", 0.5615, 0.3119, 0.8342], ["O", 0.9541, 0.0332, 0.9345], ["O", 0.5057, 0.1561, 0.5474], ["O", 0.7202, 0.5419, 0.478], ["O", 0.1766, 0.5546, 0.6986], ["O", 0.6194, 0.1057, 0.4825], ["O", 0.9327, 0.1061, 0.5721], ["Ta", 0.7949, 0.747, 0.6471], ["O", 0.3479, 0.9842, 0.8721], ["O", 0.7414, 0.4367, 0.724], ["Ta", 0.4936, 0.5395, 0.9351], ["O", 0.3846, 0.8979, 0.7393], ["O", 0.1243, 0.3075, 0.8276], ["O", 0.1742, 0.6809, 0.7598], ["O", 0.0521, 0.7077, 0.8768], ["O", 0.671, 0.021, 0.7226], ["Ta", 0.0568, 0.4633, 0.7139], ["Si", 0.058, 0.8164, 0.6671], ["O", 0.7324, 0.3374, 0.5065], ["Si", 0.843, 0.8231, 0.7865], ["O", 0.8301, 0.9231, 0.552], ["O", 0.4727, 0.5502, 0.5938], ["O", 0.9458, 0.8977, 0.9939], ["O", 0.9091, 0.4408, 0.9778], ["O", 0.9026, 0.4074, 0.4698], ["Si", 0.6032, 0.0822, 0.5301], ["Si", 0.4607, 0.4532, 0.7466], ["O", 0.336, 0.2387, 0.8301], ["O", 0.5696, 0.9545, 0.5364], ["O", 0.8715, 0.624, 0.9422], ["O", 0.4457, 0.2788, 0.9115], ["Si", 0.2446, 0.4664, 0.4928], ["O", 0.4399, 0.2003, 0.6196], ["O", 0.5409, 0.1953, 0.9731], ["Si", 0.4343, 0.7898, 0.7188], ["O", 0.7803, 0.5902, 0.7843], ["Si", 0.226, 0.2498, 0.5278], ["Si", 0.0215, 0.5813, 0.8685], ["O", 0.128, 0.433, 0.7637], ["O", 0.3575, 0.4764, 0.9152], ["O", 0.5284, 0.07, 0.9094]]}, "definitions": "The barrier for holes is the channel's valence edge less the insulator's, and that for electrons is the insulator's conduction edge less the channel's. By our own rule, the glass's valence edge passes over one filled level for every 20 anions, which in oxides usually puts it 0.2 to 0.7 eV under the highest, and with nitrogen can put it further. Its conduction edge passes over up to as many empty levels that are spread over fewer than ten atoms.", "run_times": ["r²SCAN and HSE06 on the channel's crystal in our DFT code (8 atoms): 52 s on 16 vCPUs (AMD EPYC).", "melt, quench and vibrations of the glass with PET-MAD, 6 runs (124 atoms): 1,035 to 2,204 s each on 4 vCPUs (AMD EPYC, Intel Xeon).", "r²SCAN relaxation of the glass in our DFT code, 6 runs (124 atoms): 179 to 843 s each on 16 vCPUs (AMD EPYC).", "levels of the glass in our DFT code, once with HSE06 and twice with dielectric-dependent PBE0, 6 runs (124 atoms): 319 to 1,192 s each on 16 vCPUs (AMD EPYC, Intel Xeon).", "melt and quench of the insulator on the channel with PET-MAD, 10 runs (255 atoms): 1,071 to 1,576 s each on 16 vCPUs (AMD EPYC).", "r²SCAN relaxation of the stack in our DFT code, 10 runs (255 atoms): 406 to 662 s each on 16 vCPUs (AMD EPYC, Intel Xeon)."]}